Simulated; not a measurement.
{"formula": "Au3Sb", "space_group": "Pnma", "property": "band gap", "method": {"name": "HSE06, without phonons or spin–orbit coupling, but for the values that name the coupling", "program": "dft", "known_error": "In our tests HSE06 closed several narrow gaps, of up to 0.3 eV, and an optical one of 0.75 eV. A zero can also be false where the real crystal has a lower symmetry."}, "caution": "The crystal's structure or ground state is in some doubt; see the notes after the results.", "structure": {"cell": {"a": 6.38, "b": 6.846, "c": 7.603}, "sites": [["Au", "4c", 0.1015, 0.25, 0.209], ["Au", "8d", 0.1932, 0.0357, 0.9023], ["Sb", "4c", 0.0753, 0.25, 0.59]], "relaxed_in": "r²SCAN", "starting_structure": "a calculated one from the Alexandria database"}, "values": {"band_gap_eV": 0.0, "band_gap_with_spin_orbit_eV": 0.0}, "ground_state": {"method": "r²SCAN", "program": "dft", "energy_above_hull_meV_per_atom": 69, "band_gap_eV": 0.0, "band_gap_with_spin_orbit_eV": 0.0, "magnetic_order": "none"}, "notes_on_the_results": {"notes": ["When HSE06 is made self-consistent with spin–orbit coupling, there is still no gap.", "The remaining notes are on the crystal's structure and ground state.", "Learned potentials relaxed some other structures of this formula and put them higher, and DFT didn't calculate them, so one may still be lower."]}, "run_times": {"this_property": ["HSE06 single point with band energies (16 atoms, 54 k-points, bands at 12 k-points): 81 s on 16 vCPUs (Intel Xeon).", "r²SCAN+SOC single point with band energies (16 atoms, 96 k-points, with a search for the band edges over many further k-points): 68 s on 16 vCPUs (Intel Xeon).", "HSE06+SOC single point with band energies (16 atoms, 54 k-points, bands at 5 k-points): 28 min on 8 vCPUs (Intel Xeon).", "Together these used 4.4 vCPU-hours."]}}